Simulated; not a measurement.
{"formula": "Ag2IrF6", "space_group": "C2/m", "property": "Raman spectrum", "method": {"name": "harmonic modes at Γ, from force constants by displacements in r²SCAN", "program": "The DFT code, with our own scripts for the modes and their symmetries", "known_error": "In our tests on 11 magnets with a gap, ten of them with a U, half of 62 measured Raman lines were met within 1.2%, and nine in ten within 3.8%; none of those crystals had an imaginary mode at Γ."}, "notes": ["Only a few kinds of bond are examined in naming a mode's motion, so it may also stretch others.", "Scattering by magnons is left out.", "A negative frequency is an imaginary one.", "Wavevectors q are in the reciprocal axes of the conventional cell. After ≡ comes the shortest equivalent one.", "The values leave out spin–orbit coupling.", "The remaining notes are on the crystal's structure and ground state.", "The ground state's two gaps alone don't show whether spin–orbit coupling has inverted the bands.", "The magnetic orders were compared without spin–orbit coupling, which is strong on Ir, and can change which is lowest.", "r²SCAN can choose the wrong magnetic order, or give one to a crystal that really has none."], "caution": "Some of these results are doubtful; see the notes after them.", "structure": {"cell": {"a": 5.83, "b": 9.37, "c": 4.873, "beta": 94.4}, "sites": [["Ag", "4g", 0, 0.3484, 0], ["Ir", "2c", 0, 0, 0.5], ["F", "4i", 0.2748, 0, 0.3023], ["F", "8j", 0.1413, 0.1484, 0.742]], "relaxed_in": "r²SCAN", "starting_structure": "a calculated one, made by putting other elements into a structure from the Materials Project or the Crystallography Open Database and relaxing it with the learned potential PET-OMat"}, "values": {"lines_allowed_by_symmetry": 12, "strongest_line_cm-1": null, "strongest_line_percent_of_area": null, "strongest_line_efficiency_1e-9_per_cm_per_sr": null, "total_efficiency_1e-9_per_cm_per_sr": null, "lines": [{"frequency_cm-1": -581, "symmetry": "Bg", "kinetic_energy_and_motion": "F 100%; stretches Ir–F antisymmetrically"}, {"frequency_cm-1": -20, "symmetry": "Bg", "kinetic_energy_and_motion": "Ag 84%, F 16%"}, {"frequency_cm-1": 58, "symmetry": "Bg", "kinetic_energy_and_motion": "F 69%, Ag 31%; turns IrF₆ groups"}, {"frequency_cm-1": 72, "symmetry": "Ag", "kinetic_energy_and_motion": "F 76%, Ag 24%; turns IrF₆ groups"}, {"frequency_cm-1": 118, "symmetry": "Bg", "kinetic_energy_and_motion": "Ag 62%, F 38%"}, {"frequency_cm-1": 129, "symmetry": "Ag", "kinetic_energy_and_motion": "Ag 74%, F 26%"}, {"frequency_cm-1": 164, "symmetry": "Bg", "kinetic_energy_and_motion": "F 83%, Ag 17%; turns IrF₆ groups"}, {"frequency_cm-1": 191, "symmetry": "Ag", "kinetic_energy_and_motion": "F 99%; bends IrF₆ groups"}, {"frequency_cm-1": 211, "symmetry": "Ag", "kinetic_energy_and_motion": "F 99%; bends IrF₆ groups"}, {"frequency_cm-1": 221, "symmetry": "Bg", "kinetic_energy_and_motion": "F 93%; bends IrF₆ groups"}, {"frequency_cm-1": 539, "symmetry": "Ag", "kinetic_energy_and_motion": "F 100%; stretches Ir–F antisymmetrically"}, {"frequency_cm-1": 575, "symmetry": "Ag", "kinetic_energy_and_motion": "F 100%; stretches Ir–F symmetrically"}], "optical_modes_by_where_symmetry_allows_them": {"Raman": "6Ag + 6Bg", "infrared": "5Au + 7Bu"}}, "ground_state": {"method": "r²SCAN", "program": "dft", "energy_above_hull_meV_per_atom": 0, "magnetic_order": "ferromagnetic", "kind_of_order_is_decided_in_this_method": false}, "notes_on_the_results": {"notes": ["In frozen waves, with the same functional and other k-points, the mode nearest to the one at 581i cm⁻¹ lies at 556i, so that frequency is doubtful.", "The lines' areas aren't calculated. The DFT code gives a magnet's only in a GGA, and in PBEsol without a U this one has no gap, or almost none.", "An imaginary frequency means that in r²SCAN the crystal would distort along that vibration. Moving the atoms along the vibration at 581i cm⁻¹ would lower the space group to P-1.", "Its harmonic spectrum, by frozen waves, has a mode of 595i cm⁻¹ at the zone-boundary point q = (1, 0, 0) ≡ (0, 1, 0), so the crystal may distort at 0 K, and all of this is for the undistorted structure. In a magnet with a gap, an imaginary mode of over half the spectrum's highest frequency may mean that the electrons' calculated state is itself unstable, or nearly so, to another order of charges or orbitals. Its size may then be far off, and it needn't show that the real crystal distorts.", "The remaining notes are on the crystal's structure and ground state.", "The crystal's relaxation began in space group P-31m with 9 atoms in the primitive cell, and didn't keep that symmetry.", "The magnetic order is undecided, since the lowest states are too close to rank with confidence.", "The gap depends on the order: in r²SCAN and on the same k-points, another state, with opposed spins and no net moment, has a gap that is 0.10 eV wider.", "Without a U, the gap in r²SCAN of a compound with moments on an open d shell can be several times too narrow.", "Spin–orbit coupling takes the ground state's largest spin moment from 0.49 to 0.33 μB."]}, "run_times": {"this_property": ["r²SCAN finite-difference Γ-point phonons with their ground state (9 atoms, 300 k-points, spin-polarised): 1.9 min on 16 vCPUs (AMD EPYC).", "PBEsol single point (9 atoms, 80 k-points, spin-polarised): 9 s on 4 vCPUs (Intel Xeon).", "Together these used 32 vCPU-minutes."]}}